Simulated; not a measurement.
{"formula": "BNH3F3", "space_group": "Pbca", "property": "orbital make-up of the electronic states", "method": {"name": "r²SCAN+rVV10, with Löwdin's projections of the states", "program": "our DFT code", "known_error": "In our tests on 61 crystals, our DFT code and VASP agreed within 0.05 eV on a centre and 1 point on a share nine times in ten, but another choice of orbitals often changes a share by 10 to 60% of itself, and typically moves a centre by 0.1 eV, or by 0.3 for an early metal's d and 0.7 for a metal's p."}, "notes": ["Our DFT code projects the states on free atoms' orbitals, made orthogonal by Löwdin's method, and our own script averages over energy, so counts and shares are approximate.", "A shell's centre is the mean energy of the middle 80% of its filled states, over all its element's atoms, and its marks are the means around their 10% and 90% points. Its count includes its share of the bonds, so a formally empty shell has one too.", "What a shell has below the lowest energy that is counted, as in the 2s bands of N, O and F, is left out, so its count can be short.", "Energies are from the valence-band top, and states are counted down to −12 eV. A shell may have gaps between its marks, so its centre is a mean and needn't be a level. Weight in a distant band can pull a mark far out, and the centre too.", "The shares of the highest filled and the lowest empty state are means over any states that are degenerate with them. Those within 0.3 eV can differ, since a flatter band nearby can outweigh that state.", "The remaining notes are on the crystal's structure and ground state.", "In a crystal of molecules, the gap in r²SCAN+rVV10 was typically 35 to 45% narrower than by G₀W₀ in our tests."], "caution": "Some of these results are doubtful; see the notes after them.", "values": {"filled_shells": {"B 2p": {"electrons_per_atom": 0.9, "centre_eV": -3.93, "lower_mark_eV": -5.0, "upper_mark_eV": -2.8}, "N 2p": {"electrons_per_atom": 4.2, "centre_eV": -3.83, "lower_mark_eV": -5.4, "upper_mark_eV": -0.4}, "H 1s": {"electrons_per_atom": 0.4, "centre_eV": -4.39, "lower_mark_eV": -5.4, "upper_mark_eV": -2.5}, "F 2p": {"electrons_per_atom": 5.6, "centre_eV": -1.79, "lower_mark_eV": -4.9, "upper_mark_eV": -0.2}}, "shares_within_0.3_eV_of_the_valence_band_top_percent": {"F 2p": 85, "N 2p": 13, "the rest": 1}, "shares_within_0.3_eV_of_the_conduction_band_bottom_percent": {"H 1s": 45, "B 2p": 3, "N 2p": 2, "F 2p": 1, "the rest": 49}, "shares_of_the_highest_filled_state_percent": {"F 2p": 67, "N 2p": 30, "B 2p": 1, "the rest": 2}, "shares_of_the_lowest_empty_state_percent": {"H 1s": 47, "B 2p": 2, "N 2p": 1, "the rest": 49}}, "structure": {"cell": {"a": 7.814, "b": 9.075, "c": 7.811}, "sites": [["B", "8c", 0.1019, 0.1723, 0.1636], ["N", "8c", 0.2349, 0.0913, 0.0462], ["H", "8c", 0.1443, 0.5912, 0.0966], ["H", "8c", 0.202, -0.0161, 0.0256], ["H", "8c", 0.2423, 0.1404, 0.9287], ["F", "8c", 0.0552, 0.6746, 0.4215], ["F", "8c", 0.086, 0.0945, 0.317], ["F", "8c", 0.1596, 0.185, 0.6951]], "relaxed_in": "r²SCAN+rVV10", "starting_structure": "a measured one from the Crystallography Open Database"}, "ground_state": {"method": "r²SCAN+rVV10", "program": "our DFT code", "energy_above_hull_meV_per_atom": 0, "magnetic_order": "none"}, "notes_on_the_results": {"notes": ["The rest of the states lies in shells that aren't named, such as most elements' outer s, or in no orbital, as between the atoms. At the conduction-band bottom it is so large that the named shells are a poor description.", "The remaining notes are on the crystal's structure and ground state.", "Its volume ends 7% smaller than in the measured structure from which it began. The calculation leaves out thermal and zero-point expansion."]}, "run_times": {"this_property": ["Our DFT code, r²SCAN+rVV10 single point with density of states (64 atoms, 48 k-points, 294-point k-mesh for the density of states): 57 s on 16 vCPUs (AMD EPYC)."]}}